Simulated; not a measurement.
{"formula": "UBe13", "space_group": "Fm-3c", "property": "Bader charges", "method": {"name": "r²SCAN, with Bader's analysis of the density", "program": "our DFT code", "known_error": "In our tests on over 100 crystals, our DFT code's and VASP's mean charges of an element differed by 0.01 e in the median, and by about 0.3 e at most, in perchlorates, where our DFT code's match a calculation with all the electrons."}, "notes": ["Sites are numbered by element in the order of the structure's list, and are given only where an element's atoms differ by 0.05 e or more.", "A Bader charge is not an oxidation state: in a salt it's usually smaller, and in an alloy it also counts how the atoms share the space.", "Our own script averages the atoms' charges, and gives any maximum of the density on a bond between two like atoms of a non-metal or metalloid to those atoms.", "Electrons between the atoms, as in an electride, count as an atom's unless the density has a maximum there.", "The values leave out spin–orbit coupling.", "The remaining notes are on the crystal's structure and ground state.", "A partly filled 5f shell has several states in r²SCAN, and a calculation can end in one that is up to 0.1 eV per atom above the lowest, with another gap and another ranking of the magnetic orders. In our tests, r²SCAN's volumes for metals with moments on uranium ran from 4% too small to 7% too large.", "DFT can miss strong correlation in the 5f bands of uranium, so the real states at the Fermi level may be quite different.", "r²SCAN can give a metal moments that are too large, or that the real one lacks, and can choose the wrong order."], "caution": "The crystal's structure or ground state is in some doubt; see the notes after the results.", "values": {"mean_charges_e": {"U": 1.28, "Be": -0.1}, "charges_of_unlike_sites_e": {"Be1": -7.61, "Be2": 0.53}, "mean_basin_volumes_Å3": {"U": 20.7, "Be": 8.7}}, "structure": {"cell": {"a": 10.227}, "sites": [["U", "8a", 0.25, 0.25, 0.25], ["Be", "8b", 0, 0, 0], ["Be", "96i", 0, 0.1146, 0.1763]], "relaxed_in": "r²SCAN", "starting_structure": "a measured one from the Crystallography Open Database"}, "ground_state": {"method": "r²SCAN", "program": "our DFT code", "energy_above_hull_meV_per_atom": 0, "magnetic_order": "antiferromagnetic"}, "notes_on_the_results": {"notes": ["The remaining notes are on the crystal's structure and ground state.", "The ground state's moments on uranium are the spins alone, without the orbital moments that spin–orbit coupling brings. The real moments on uranium, and their order, may be quite different, and in many such metals they vanish."]}, "run_times": {"this_property": ["Our DFT code, r²SCAN single point with Bader charges (28 atoms, 7×7×7 k-mesh, spin-polarised): 2.0 min on 16 vCPUs (AMD EPYC)."]}}